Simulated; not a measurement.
{"formula": "BaSr2ThSe7", "space_group": "Imm2", "property": "relaxed structure and formation energy", "method": {"name": "r²SCAN+rVV10", "program": "our DFT code"}, "notes": ["A learned potential took the relaxation's first steps, and DFT finished it. No distortion of lower symmetry was looked for, except any that an order of spins or orbitals brings, so the crystal may be unstable against one.", "The values with spin–orbit coupling rest on a further run, with no atom moved. All the others leave it out. In our tests on ThN and ThTe, the coupling raised the formation energy by 0.01 eV per atom in our DFT code, but by 0.06 and 0.03 in VASP.", "The hull is built from a list of measured and predicted phases of these elements, in the same method. Most of those were relaxed by a learned potential and then loosely by DFT, which in a few left the potential's cell as it was.", "In our tests the cohesive energies of Th to Cm missed by up to 1 eV per atom.", "A label such as Se1 counts that element's sites, in the structure's order.", "The formation energy is relative to bcc Ba, fcc Sr (ferromagnetic in r²SCAN+rVV10, unlike the real metal; the moments lower that metal by about 8 meV per Sr atom), fcc Th and trigonal Se.", "Our list of phases has no other structure of this formula, so none was compared.", "Thorium has no stable isotope, so this crystal is radioactive.", "The gap in r²SCAN+rVV10 is typically 20 to 30% too narrow, by our tests."], "structure": {"cell": {"a": 5.796, "b": 12.155, "c": 9.351}, "sites": [["Ba", "2a", 0, 0, 0], ["Sr", "4d", 0, 0.263, 0.2925], ["Th", "2b", 0, 0.5, 0.9034], ["Se", "2a", 0, 0, 0.3474], ["Se", "4c", 0.295, 0, 0.6999], ["Se", "4d", 0, 0.2632, 0.9474], ["Se", "4d", 0, 0.4018, 0.6042]], "relaxed_in": "r²SCAN+rVV10", "before_relaxation": {"source": "a calculated one, made by putting other elements into a structure from the Materials Project or the Crystallography Open Database and relaxing it with the learned potential PET-OMat", "space_group": "Imm2", "cell": {"a": 5.863, "b": 12.271, "c": 9.475}, "sites": [["Ba", "2a", 0, 0, 0], ["Sr", "4d", 0, 0.2636, 0.2909], ["Th", "2b", 0, 0.5, 0.904], ["Se", "2a", 0, 0, 0.3484], ["Se", "4c", 0.2952, 0, 0.6984], ["Se", "4d", 0, 0.2643, 0.947], ["Se", "4d", 0, 0.4021, 0.6067]]}}, "values": {"formation_energy_eV_per_atom": -1.856, "energy_above_hull_meV_per_atom": 43, "cohesive_energy_eV_per_atom": 4.71, "band_gap_eV": 1.11, "gap_is_direct": true, "least_direct_gap_eV": 1.11, "density_g_per_cm3": 5.53, "volume_Å3_per_atom": 29.94, "magnetic_order": "none", "formation_energy_with_spin_orbit_eV_per_atom": -1.855, "band_gap_with_spin_orbit_eV": 1.08, "least_direct_gap_with_spin_orbit_eV": 1.08, "dimensions_of_bonding": 3, "is_polar": true, "nearest_neighbours_Å": {"Se–Se": 2.38, "Th–Se": 2.91, "Sr–Se": 3.23, "Ba–Se": 3.24}, "neighbours": {"Ba": "9 Se at 3.24 to 3.29 Å", "Sr": "9 Se (7 at 3.23 to 3.37 and 2 at 3.94 Å)", "Th": "8 Se at 2.91 to 3.04 Å", "Se1": "2 Th at 2.94 Å, 2 Sr at 3.24 Å and 1 Ba at 3.25 Å", "Se2": "1 Se at 2.38 Å, 1 Th at 3.02 Å, 2 Sr at 3.23 Å and 1 Ba at 3.29 Å", "Se3": "1 Th at 2.91 Å, 3 Sr (1 at 3.23 and 2 at 3.26 Å) and 1 Ba at 3.24 Å", "Se4": "1 Se at 2.39 Å, 1 Th at 3.04 Å, 2 Ba at 3.28 Å and 3 Sr (1 at 3.37 and 2 at 3.94 Å)"}, "lowest_mixture_of_other_formulas": [{"formula": "SrSe", "space_group": "Fm-3m", "share_of_atoms": 0.364, "formation_energy_eV_per_atom": -2.388, "structure_is_from": "the Materials Project"}, {"formula": "BaSe3", "space_group": "P-42_1m", "share_of_atoms": 0.303, "formation_energy_eV_per_atom": -1.266, "structure_is_from": "the Materials Project"}, {"formula": "Th2Se5", "space_group": "Pbcn", "share_of_atoms": 0.212, "formation_energy_eV_per_atom": -1.8, "structure_is_from": "the Materials Project"}, {"formula": "BaTh2Se5", "space_group": "P2_1/c", "share_of_atoms": 0.121, "formation_energy_eV_per_atom": -2.195, "structure_is_by_analogy": true}], "energy_above_that_mixture_meV_per_atom": 43}, "notes_on_the_results": {"notes": ["Through its 9 Se, Ba shares faces with 6 Sr and 2 Th, edges with 2 Ba, and corners with 4 Sr and 4 Th. Through its 9 Se, Sr shares faces with 3 Ba and 3 Th, edges with 7 Sr, and corners with 2 Ba, 1 Sr and 1 Th. Through its 8 Se, Th shares faces with 2 Ba and 6 Sr, and corners with 4 Ba, 2 Sr and 2 Th.", "No moments survive from a start with parallel spins.", "The band gap is direct, at a point near k = (0.5, 0, 0). The conduction bands are as low at the zone-boundary point k = (0.5, 0.5, 0), to within 0.01 eV. Here k is in the reciprocal axes of the conventional cell."], "on_the_method": {"known_error": "On compounds with a large volume per atom in our tests, it missed measured formation enthalpies by 0.06 eV per atom and volumes by 1.7% on average. Its competing phases and elements may have used any of our builds. Put on one zero, their energies agreed within 0.13 meV per atom in nine of ten, but about one magnetic run in fifty ended in another state."}}, "run_times": {"relaxation_and_ground_state": ["The learned potential PET-MAD, first guess at the structure, which DFT may not use (11 atoms): 12 s on 4 vCPUs (Intel Xeon).", "Our DFT code, r²SCAN+rVV10 single point, 3 runs (11 atoms): from 9 s (24 k-points) to 32 s (135 k-points) on 4 vCPUs (Intel Xeon), summing to 61 s.", "Our DFT code, r²SCAN+rVV10 relaxation (11 atoms, 32 k-points, 5 steps): 29 s on 4 vCPUs (Intel Xeon).", "Our DFT code, r²SCAN+rVV10 single point with band energies (11 atoms, 32 k-points, bands at 57 k-points): 15 s on 16 vCPUs (Intel Xeon).", "Our DFT code, r²SCAN+rVV10 single point with band energies (11 atoms, 32 k-points, bands at 27 k-points): 31 s on 4 vCPUs (Intel Xeon).", "Our DFT code, r²SCAN+rVV10+SOC single point with band energies (11 atoms, 24 k-points, bands at 10 k-points): 7 s on 16 vCPUs (AMD EPYC).", "Together these used 15 vCPU-minutes."]}}